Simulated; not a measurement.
{"material": "amorphous SiO₂/largely crystalline HfO₂ with an oxide layer of 50% Ge and 50% Sr, at 3.6×10¹⁴ cations/cm²", "family": "thinner and thicker dipole layers between amorphous silica and largely crystalline hafnia", "design": {"dopant": "Sr", "codopant": "Ge", "share": 50, "cations": 4}, "added_cations_1e14_per_cm2": {"Ge": 1.81, "Sr": 1.81}, "method": "Learned potentials made this structure. NEP89 quenched the two films, and PET-MAD relaxed them, and then, with every mass set to 25 u, melted the middle of the stack at 5000 K, held it at 3200 K for 4.5 ps, cooled it to 1400 K in 9 ps and then to 100 K, and relaxed it. r²SCAN at 500 eV (PAW, Γ point, dipole correction) then relaxed it for up to 12 steps, towards 0.12 eV/Å. Atoms tagged 0 stayed where the potentials put them, and those tagged 2 moved as one body. The undoped stacks' and crystalline oxides' values were calculated beforehand in the DFT code, with the same PAW files. A threshold shift is the vacuum step of a blank, which is the same stack with a layer of HfO₂, less this stack's. The blank's layer has as many cations as this one. What HSE06 adds to the blank is taken from a blank with eight. No cell was tested for whether bonds still join the silica to the hafnia.", "check_against_measurements": "At this dose the method failed its check. With La, Al and Y, mean shifts from the blank were 0.165 V off, where predicting no shift gives 0.166, though the three came out in the measured order. From the stack with no layer, which wasn't the check's zero, they were 0.05 V off. The measured values were interpolated or scaled from other doses, and the other elements and quantities are unchecked at this one. No measured shift was compared for Ge. Measured with Sr alone, in other stacks: the most negative of five caps of unknown dose (Kirsch et al., Applied Physics Letters, 2008), whose shifts were 0.25 to 0.6 V in size (Sivasubramani et al., VLSI Symposium 2007).", "limits": "There is no silicon channel, gate metal or fixed charge, and the layer was put at the interface by hand. The potentials have no explicit long-range electrostatics. PET-MAD's energies favour large dipoles more than r²SCAN's do, so it probably exaggerates differences between layers. The slab's free faces can set its gap. The melt's height is fixed by an assumed volume for each oxide, which the added thickness mostly repeats.", "note": "This is one small glass. Its step scatters from glass to glass by 0.6 to 1.2 V, depending on the layer, so only the mean of many is a prediction. A state's shares are as the DFT code divides it among the atoms, and another division would give other shares.", "zero_of_the_shifts": "The blank only adds HfO₂ to HfO₂, which should shift nothing, yet its vacuum step lies 0.21 ± 0.05 V from that of the stack with no layer, for an unknown cause. So the zero of these shifts is unsure by about that much, and those from the blank were mostly more negative than the measured ones.", "threshold_shift_of_all_cells_V": {"mean": -0.44, "standard_error": 0.072, "cells": 128, "mean_from_the_stack_with_no_layer": -0.226}, "r2SCAN": {"vacuum_step_hafnia_less_silica_eV": -0.316, "slab_gap_eV": 4.193, "highest_filled_state_shares": {"Si": 0.0, "O": 0.96, "Hf": 0.04, "Ge": 0.0, "Sr": 0.0}, "lowest_empty_state_shares": {"Si": 0.31, "O": 0.63, "Hf": 0.02, "Ge": 0.0, "Sr": 0.03}, "threshold_shift_V": -1.006, "largest_force_left_eV_per_angstrom": 0.024, "dopants": {"Ge": {"effective_coordination_number": 4.4, "oxygen_bond_angstrom": 1.789, "share_of_its_oxygens_on_Si": 0.11, "share_of_its_oxygens_on_Hf": 0.89}, "Sr": {"effective_coordination_number": 4.54, "oxygen_bond_angstrom": 2.499, "share_of_its_oxygens_on_Si": 0.44, "share_of_its_oxygens_on_Hf": 0.67}}, "Si_O_Si_bridges": 43, "oxygens_on_one_Si": 10, "O_O_bonds": 0}, "structure_from_the_learned_potentials": {"cell_angstrom": [10.5, 10.5, 28.0], "elements": "Si Si O O O O Si Si O Si Si Si O O Si O O O O O Si Si Si O Si Si O O Si Si O Si O O O O O Si Si O O O O O O O O O O O Si O Si O O O Si O O O Si O O O O O O O O Si Si O O O O O Hf Hf Hf O O O Hf O O O O O Hf O Hf O Hf O O O O Hf O O Hf O Hf Hf Hf O O Hf Hf O Hf O O O O O Hf O O O O O Hf Hf Hf O Hf O Hf O O O O O O Hf O O O O O Hf O Hf Ge Sr Ge O O O Sr O O O", "tags": "1110111010001000001010101001111100010000111001100100101001011110011001011121111112121222212121211222122211121122221211122121211222111122222211211111111111", "positions_angstrom": [[0.597, 9.445, 10.235], [8.5, 0.775, 9.253], [1.918, 5.682, 9.643], [2.651, 1.291, 7.3], [3.575, 6.418, 12.155], [8.948, 7.211, 12.416], [3.747, 8.008, 12.579], [8.625, 1.405, 6.191], [6.593, 6.484, 12.231], [2.862, 2.906, 7.231], [1.826, 6.92, 8.583], [10.411, 3.842, 6.141], [4.342, 3.698, 11.826], [6.499, 3.457, 7.464], [7.624, 4.631, 7.508], [4.256, 3.054, 6.309], [7.015, 5.874, 6.684], [8.949, 10.359, 5.768], [4.112, 9.05, 11.264], [7.37, 8.236, 5.642], [6.65, 5.761, 13.695], [3.783, 0.12, 7.338], [1.717, 4.061, 9.638], [3.461, 9.398, 6.306], [7.539, 7.77, 11.916], [7.291, 8.768, 8.849], [8.755, 1.414, 7.834], [7.718, 4.572, 13.889], [3.311, 2.435, 11.622], [8.907, 3.827, 9.962], [0.731, 6.27, 12.916], [3.947, 4.96, 12.851], [2.096, 7.242, 5.437], [6.136, 8.044, 7.958], [7.091, 1.838, 5.704], [4.827, 7.989, 13.758], [9.135, 4.276, 7.054], [0.604, 6.722, 5.925], [6.324, 7.329, 6.495], [3.176, 3.6, 8.689], [0.259, 8.698, 11.592], [10.123, 3.651, 13.745], [8.321, 2.195, 10.074], [7.843, 4.937, 9.072], [9.776, 2.42, 5.559], [7.484, 8.117, 10.316], [1.248, 8.311, 9.239], [1.421, 3.504, 6.724], [3.222, 7.095, 7.76], [0.028, 3.846, 9.469], [3.409, 7.758, 6.282], [8.639, 8.682, 7.889], [8.686, 3.546, 13.036], [4.869, 7.239, 5.773], [4.105, 1.243, 10.724], [10.0, 7.893, 5.66], [8.78, 8.806, 6.241], [1.837, 10.468, 10.494], [7.026, 10.352, 9.096], [8.782, 4.201, 11.515], [10.444, 7.658, 12.789], [7.957, 2.141, 13.224], [2.52, 8.878, 13.204], [5.224, 0.85, 7.113], [3.758, 9.966, 8.799], [5.885, 0.692, 16.971], [2.004, 3.124, 10.928], [0.204, 5.249, 5.304], [0.657, 6.54, 7.542], [3.444, 10.258, 10.352], [5.748, 2.313, 6.592], [9.755, 10.346, 9.791], [3.797, 6.256, 18.538], [8.25, 1.342, 17.824], [7.852, 2.65, 22.691], [5.298, 0.076, 14.239], [1.032, 4.925, 14.356], [7.247, 6.093, 17.006], [4.911, 7.807, 18.538], [1.852, 6.425, 15.399], [0.557, 0.872, 16.977], [2.602, 6.155, 22.684], [10.282, 7.948, 18.529], [10.293, 2.653, 22.633], [2.882, 1.288, 18.337], [7.854, 6.149, 22.686], [2.595, 9.654, 22.688], [10.247, 7.906, 20.677], [8.998, 7.902, 22.263], [0.696, 4.163, 16.449], [6.411, 9.65, 21.163], [0.522, 2.78, 18.784], [8.999, 0.899, 22.265], [0.756, 6.186, 19.023], [7.524, 4.397, 20.874], [5.93, 7.833, 16.808], [8.899, 9.507, 18.478], [3.745, 0.901, 22.264], [4.997, 0.9, 20.679], [7.526, 0.898, 20.877], [4.852, 4.529, 18.454], [4.998, 7.899, 20.676], [3.745, 7.903, 22.26], [3.748, 4.402, 22.265], [9.982, 0.839, 18.604], [6.29, 9.726, 19.0], [2.744, 1.199, 15.763], [1.162, 6.155, 21.157], [6.334, 8.791, 14.839], [6.405, 6.201, 18.938], [6.412, 6.149, 21.162], [7.525, 7.901, 20.875], [4.997, 4.4, 20.68], [10.249, 0.901, 20.678], [0.938, 9.742, 19.066], [10.294, 6.154, 22.63], [1.909, 2.586, 17.04], [0.824, 8.477, 16.9], [3.761, 9.435, 18.36], [2.275, 7.905, 20.869], [2.277, 0.904, 20.872], [2.816, 9.14, 15.649], [6.411, 2.647, 21.164], [3.35, 0.103, 14.217], [1.159, 9.655, 21.158], [5.755, 2.667, 19.039], [4.825, 0.9, 18.603], [10.289, 9.655, 22.633], [1.162, 2.653, 21.16], [2.6, 2.654, 22.689], [7.75, 9.655, 15.966], [9.104, 6.674, 17.626], [3.393, 3.696, 17.502], [8.441, 4.321, 17.356], [5.036, 9.65, 22.631], [8.999, 4.398, 22.261], [5.042, 2.65, 22.637], [5.044, 6.154, 22.636], [7.847, 9.65, 22.696], [2.276, 4.403, 20.874], [5.923, 4.641, 16.772], [10.186, 4.646, 18.165], [10.248, 4.399, 20.675], [2.154, 10.088, 17.341], [7.407, 10.248, 17.582], [6.466, 0.776, 12.134], [1.444, 8.059, 15.254], [2.969, 1.563, 12.921], [2.714, 4.309, 13.659], [7.111, 6.775, 14.893], [7.218, 2.637, 15.967], [0.057, 8.433, 14.233], [7.172, 9.039, 12.865], [5.188, 5.102, 13.871]]}, "structure_after_r2SCAN": {"cell_angstrom": [10.5, 10.5, 28.0], "elements": "Si Si O O O O Si Si O Si Si Si O O Si O O O O O Si Si Si O Si Si O O Si Si O Si O O O O O Si Si O O O O O O O O O O O Si O Si O O O Si O O O Si O O O O O O O O Si Si O O O O O Hf Hf Hf O O O Hf O O O O O Hf O Hf O Hf O O O O Hf O O Hf O Hf Hf Hf O O Hf Hf O Hf O O O O O Hf O O O O O Hf Hf Hf O Hf O Hf O O O O O O Hf O O O O O Hf O Hf Ge Sr Ge O O O Sr O O O", "tags": "1110111010001000001010101001111100010000111001100100101001011110011001011121111112121222212121211222122211121122221211122121211222111122222211211111111111", "positions_angstrom": [[0.589, 9.498, 10.163], [8.477, 0.796, 9.254], [1.912, 5.692, 9.638], [2.651, 1.291, 7.3], [3.484, 6.555, 12.218], [8.817, 7.443, 12.491], [3.648, 8.171, 12.604], [8.625, 1.405, 6.191], [6.46, 6.723, 12.235], [2.862, 2.906, 7.231], [1.826, 6.92, 8.583], [10.411, 3.842, 6.141], [4.182, 3.811, 11.904], [6.499, 3.457, 7.464], [7.624, 4.631, 7.508], [4.256, 3.054, 6.309], [7.015, 5.874, 6.684], [8.949, 10.359, 5.768], [4.066, 9.095, 11.228], [7.37, 8.236, 5.642], [6.569, 6.039, 13.704], [3.783, 0.12, 7.338], [1.678, 4.085, 9.588], [3.461, 9.398, 6.306], [7.432, 7.98, 11.916], [7.291, 8.768, 8.849], [8.755, 1.414, 7.834], [7.77, 4.973, 13.87], [3.194, 2.528, 11.622], [8.894, 3.861, 9.959], [0.629, 6.509, 12.901], [3.858, 5.106, 12.925], [2.096, 7.242, 5.437], [6.136, 8.044, 7.958], [7.091, 1.838, 5.704], [4.701, 8.143, 13.801], [9.135, 4.276, 7.054], [0.604, 6.722, 5.925], [6.324, 7.329, 6.495], [3.176, 3.6, 8.689], [0.181, 8.81, 11.519], [10.091, 3.852, 13.712], [8.307, 2.223, 10.078], [7.843, 4.937, 9.072], [9.776, 2.42, 5.559], [7.493, 8.135, 10.298], [1.254, 8.328, 9.214], [1.421, 3.504, 6.724], [3.222, 7.095, 7.76], [-0.006, 3.881, 9.411], [3.409, 7.758, 6.282], [8.639, 8.682, 7.889], [8.626, 3.812, 13.06], [4.869, 7.239, 5.773], [4.032, 1.319, 10.772], [10.0, 7.893, 5.66], [8.78, 8.806, 6.241], [1.811, 10.533, 10.415], [7.026, 10.352, 9.096], [8.756, 4.306, 11.485], [10.328, 7.883, 12.774], [7.758, 2.5, 13.312], [2.446, 9.121, 13.145], [5.224, 0.85, 7.113], [3.758, 9.966, 8.799], [5.509, 1.338, 16.851], [1.91, 3.168, 10.878], [0.204, 5.249, 5.304], [0.657, 6.54, 7.542], [3.418, 10.313, 10.344], [5.748, 2.313, 6.592], [9.756, 10.389, 9.721], [3.426, 6.903, 18.364], [7.887, 1.961, 17.697], [7.41, 3.324, 22.588], [5.056, 0.306, 14.132], [0.896, 5.22, 14.362], [6.926, 6.625, 17.022], [4.558, 8.434, 18.421], [1.542, 6.758, 15.486], [0.189, 1.443, 16.873], [2.16, 6.828, 22.581], [9.84, 8.574, 18.457], [9.852, 3.326, 22.53], [2.472, 1.848, 18.279], [7.412, 6.822, 22.583], [2.154, 10.327, 22.585], [9.806, 8.579, 20.574], [8.557, 8.576, 22.16], [0.332, 4.625, 16.378], [5.97, 10.323, 21.06], [0.193, 3.376, 18.722], [8.558, 1.573, 22.162], [0.368, 6.835, 18.945], [7.083, 5.07, 20.771], [5.641, 8.386, 16.704], [8.488, 10.134, 18.377], [3.304, 1.575, 22.161], [4.556, 1.574, 20.576], [7.085, 1.571, 20.774], [4.428, 5.142, 18.343], [4.556, 8.573, 20.574], [3.304, 8.576, 22.158], [3.306, 5.076, 22.162], [9.605, 1.466, 18.498], [5.895, 10.387, 18.885], [2.452, 1.541, 15.724], [0.72, 6.828, 21.054], [6.16, 9.133, 14.774], [6.019, 6.845, 18.877], [5.97, 6.822, 21.059], [7.084, 8.575, 20.772], [4.556, 5.074, 20.577], [9.807, 1.575, 20.575], [0.517, 10.362, 18.958], [9.853, 6.828, 22.528], [1.575, 3.064, 16.933], [0.431, 9.019, 16.832], [3.405, 10.054, 18.266], [1.834, 8.579, 20.766], [1.835, 1.578, 20.769], [2.521, 9.469, 15.664], [5.969, 3.321, 21.061], [3.118, 0.341, 14.218], [0.718, 10.328, 21.055], [5.356, 3.313, 18.946], [4.436, 1.55, 18.491], [9.848, 10.328, 22.53], [0.721, 3.327, 21.057], [2.159, 3.327, 22.586], [7.406, 10.24, 15.871], [8.792, 7.257, 17.472], [3.062, 4.214, 17.344], [8.096, 4.89, 17.401], [4.595, 10.323, 22.528], [8.557, 5.072, 22.158], [4.601, 3.323, 22.534], [4.603, 6.827, 22.534], [7.405, 10.324, 22.593], [1.835, 5.077, 20.771], [5.575, 5.216, 16.727], [9.877, 5.241, 18.1], [9.807, 5.073, 20.572], [1.781, 10.614, 17.253], [7.017, 10.886, 17.461], [6.38, 1.09, 12.153], [1.152, 8.385, 15.336], [2.703, 1.738, 12.904], [2.641, 4.564, 13.834], [6.94, 7.102, 14.894], [6.846, 3.246, 15.898], [-0.089, 8.746, 14.156], [7.022, 9.304, 12.756], [5.187, 5.205, 13.854]]}, "run_times": ["melt and quench of 2 cells with the learned potential PET-MAD, 64 runs (154 atoms): 1,842 to 5,367 s each on 4 vCPUs (AMD EPYC, Intel Xeon).", "r²SCAN relaxation, 128 runs (154 atoms): 109 to 813 s each on 16 vCPUs (AMD EPYC, Intel Xeon).", "HSE06 single point, 4 runs (154 atoms): 447 to 645 s each on 16 vCPUs (AMD EPYC)."]}